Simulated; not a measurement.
{"material": "P6₃/mmc Zr(0001) on P-6m2 WC(11-20)", "family": "joints between two conductors", "design": {"substrate": "WC", "film": "Zr", "fit": 1}, "method": "One abrupt interface between two stoichiometric slabs in vacuum, at 0 K, with the film strained to the substrate. Indices are on the axes of each space group's standard setting. Each crystal was relaxed beforehand in r²SCAN+rVV10 in VASP. The learned potential PET-MAD ranked its faces and endings, and with D3 chose the arrangement, and but for magnetic metals and some other magnets set the film's thinning and inner displacements and each slab's far face, which DFT holds as they are. r²SCAN+rVV10 in our DFT code (PAW, 480 eV, dipole correction) relaxed up to 6 Å on each side of the interface, and the same atoms of each slab alone, for up to three pairs of endings. The values are those of the pair with the highest work of separation less the cost of its two cuts, which is the potential's less what the bare slabs gain in DFT.", "check_against_measurements": {"summary": "The works were compared with published values for 30 pairs. The 6 pairs of solid elements, whose values rest on estimated surface energies, were 0.27 J/m² off (root mean square), but the 24 of a metal on a carbide, nitride or boride, mostly measured as liquid drops and then raised by 28% (the median by which the solid metals' calculated surface energies exceed their liquids' measured surface tensions), were 1.3 J/m² too high on average, and their differences hardly beat predicting none (1.15 against 1.26 J/m²). The work functions of 41 faces, nearly all of elements, were 0.31 eV off, and 0.11 eV too low on average. Works between other compounds, and the distance, are unchecked. About a fifth of the library was added after this comparison: most of its magnets, ordered alloys and semimetals, every crystal of over 24 atoms, and those with Pr, Nd or a noble gas.", "properties": {"work of separation": {"bar": "missed, with an error in a change of 1.18 J/m², against a bar of 0.45 and 1.44 for predicting no change", "least_change_taken_as_resolved": "1.45 J/m²"}, "contact potential": {"bar": "missed, with an error in a change of 0.41 eV, against a bar of 0.30 and 0.82 for predicting no change", "least_change_taken_as_resolved": "0.45 eV"}}}, "warnings": ["Nothing tests how far the two crystals would react in time, or whether this interface could be grown. Other faces, endings or oxygen contents can give very different values."], "substrate": {"formula": "WC", "space_group": "P-6m2", "lattice_lengths_A": [2.905, 2.905, 2.833], "face": "(11-20)", "cells_in_the_ending": 1, "outer_planes_before_relaxing": "WC, WC at 1.5 Å, WC at 2.9 Å", "on_the_relaxed_bare_face": "each element's outermost atom lies at a depth of 0.0 Å for W and 0.1 Å for C", "bare_work_function_eV": 4.81}, "film": {"formula": "Zr", "space_group": "P6_3/mmc", "lattice_lengths_A": [3.236, 3.236, 5.14], "face": "(0001)", "cells_in_the_ending": 1, "outer_planes_before_relaxing": "Zr, Zr at 2.6 Å", "note": "The lattice lengths are the unstrained crystal's, and the bare levels the strained film's.", "bare_work_function_eV": 4.34}, "fit": "3 cells of Zr(0001) on 2 of WC(11-20), with [01-10] along [0001], in 28.5 Å² and 47 atoms; the film is strained by +3.6% and +1.1% in the plane and −1.6% along its normal", "values": {"work_of_separation_J_per_m2": 4.96, "shortest_distance_across_A": 2.12, "contact_potential_eV": -0.47}, "standard_errors": {}, "definitions": {"work_of_separation_J_per_m2": "The energy to part the interface into two relaxed slabs, with the film still strained.", "shortest_distance_across_A": "The shortest distance between an atom of the substrate and one of the film.", "contact_potential_eV": "The film's work function less the substrate's, on the bare faces that join."}, "search": ["the learned potential PET-MAD, with D3's dispersion, relaxed 32 placings, and has a work of separation of 5.26 J/m² for this one", "WC ends, before relaxing and in one cell of its face, in WC, WC at 1.5 Å, WC at 2.9 Å", "Zr ends, before relaxing and in one cell of its face, in Zr, Zr at 2.6 Å"], "other_endings": [], "bonding": "shortest distance across 2.12 Å (Zr–C, the film's atom first); contacts within 1.17 times their covalent radii and 0.7 Å of both atoms' shortest: Zr–C 10.5 per nm² at 2.12–2.54 Å, Zr–W 14.0 per nm² at 2.73–2.94 Å", "structure": {"cell_A": [[-5.666, 0.0, 0.0], [-2.833, -5.031, 0.0], [0.0, 0.0, 35.84]], "symbols": "W C W C W C W C W C W C W C W C W C W C W C W C W C W C W C W C Zr Zr Zr Zr Zr Zr Zr Zr Zr Zr Zr Zr Zr Zr Zr", "substrate_atoms": 32, "positions_from_the_learned_potential_A": [[-5.67, -2.61, 6.89], [-4.25, -4.07, 6.92], [-5.66, -5.03, 8.19], [-4.25, -1.67, 8.22], [-5.67, -2.51, 9.69], [-4.25, -4.2, 9.69], [-2.83, -0.0, 11.13], [-4.25, -1.68, 11.14], [-5.66, -2.52, 12.61], [-4.25, -4.2, 12.59], [-5.67, -5.03, 14.03], [-4.25, -1.69, 14.06], [-5.66, -2.52, 15.55], [-4.25, -4.19, 15.47], [-2.83, -0.04, 16.86], [-4.25, -1.66, 17.1], [-2.83, -2.61, 6.89], [-7.08, -4.07, 6.92], [-2.83, -5.03, 8.19], [-1.42, -1.67, 8.22], [-2.83, -2.51, 9.69], [-7.08, -4.2, 9.69], [-5.66, -0.0, 11.13], [-1.42, -1.68, 11.14], [-2.83, -2.52, 12.61], [-7.08, -4.2, 12.59], [-8.5, -5.03, 14.03], [-1.42, -1.69, 14.04], [-2.84, -2.52, 15.56], [-7.08, -4.19, 15.5], [-5.66, -0.05, 16.85], [-1.42, -1.53, 16.73], [-1.48, -2.07, 28.95], [-2.37, -0.39, 26.56], [-1.48, -2.06, 23.97], [-2.15, -0.38, 21.4], [-1.34, -2.3, 18.72], [-4.31, -0.4, 28.95], [-2.37, -3.75, 26.56], [-4.31, -0.39, 23.97], [-2.46, -3.57, 21.47], [-4.28, -0.43, 19.29], [-4.31, -3.75, 28.95], [-5.21, -2.07, 26.56], [-4.31, -3.74, 23.97], [-5.29, -2.25, 21.46], [-4.2, -3.47, 18.68]], "relaxed_positions_A": [[-5.67, -2.61, 6.89], [-4.25, -4.07, 6.92], [-5.66, -5.03, 8.19], [-4.25, -1.67, 8.22], [-5.67, -2.51, 9.69], [-4.25, -4.2, 9.69], [-2.83, -0.0, 11.13], [-4.25, -1.68, 11.14], [-5.67, -2.52, 12.59], [-4.25, -4.19, 12.58], [-5.67, -5.03, 14.03], [-4.25, -1.68, 14.07], [-5.67, -2.51, 15.54], [-4.26, -4.18, 15.47], [-2.82, -0.05, 16.88], [-4.28, -1.63, 17.09], [-2.83, -2.61, 6.89], [-7.08, -4.07, 6.92], [-2.83, -5.03, 8.19], [-1.42, -1.67, 8.22], [-2.83, -2.51, 9.69], [-7.08, -4.2, 9.69], [-5.66, -0.0, 11.13], [-1.42, -1.68, 11.14], [-2.83, -2.51, 12.6], [-7.08, -4.19, 12.58], [-8.5, -5.03, 14.02], [-1.42, -1.68, 14.04], [-2.84, -2.51, 15.54], [-7.07, -4.18, 15.48], [-5.67, -0.03, 16.83], [-1.42, -1.55, 16.75], [-1.41, -2.04, 28.92], [-2.3, -0.36, 26.53], [-1.41, -2.03, 23.94], [-2.04, -0.35, 21.29], [-1.09, -2.34, 18.69], [-4.24, -0.37, 28.92], [-2.3, -3.72, 26.53], [-4.24, -0.36, 23.94], [-2.42, -3.49, 21.47], [-4.33, -0.44, 19.33], [-4.24, -3.72, 28.92], [-5.14, -2.04, 26.53], [-4.24, -3.71, 23.94], [-5.26, -2.25, 21.53], [-4.02, -3.36, 18.61]], "largest_force_eV_per_A": 0.024}, "run_times": ["structure search with the learned potential PET-MAD and D3 (47 atoms): 74 s on 16 vCPUs (AMD EPYC).", "r²SCAN+rVV10 relaxation of a slab in our DFT code, 2 runs (32 to 47 atoms): 126 to 168 s each on 16 vCPUs (AMD EPYC, Intel Xeon).", "r²SCAN+rVV10 single point of a slab in our DFT code, 2 runs (32 to 47 atoms): 19 to 66 s each on 16 vCPUs (AMD EPYC).", "r²SCAN+rVV10 relaxation of a slab in our DFT code (15 atoms): 35 s on 16 vCPUs (AMD EPYC).", "r²SCAN+rVV10 single point of a slab in our DFT code (15 atoms): 30 s on 16 vCPUs (AMD EPYC)."]}